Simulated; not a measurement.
{"formula": "SrFe2As2", "space_group": "I4/mmm", "property": "band gap", "method": {"name": "HSE06, without phonons or spin–orbit coupling", "program": "dft", "known_error": "In our tests on 44 magnetic insulators of 3d metals, HSE06 missed the measured gap, mostly an edge of absorption, by 0.7 eV on average, and was usually too wide."}, "notes": ["Whether the gap is direct is judged in the zone of the magnetic cell, which is twice as large as the crystal's primitive cell and folds its bands.", "HSE06 can open a false gap in a magnetic chalcogenide, pnictide or intermetallic compound of V, Cr, Fe, Co or Ni that is really a metal, or make a real gap far too wide: in one of our tests three times the measured one.", "The remaining notes are on the crystal's structure and ground state.", "In square sheets of Fe in tetrahedra, r²SCAN gives moments that are too large, and often a gap. Real crystals with such sheets are mostly metals, with smaller moments or, as in FeSe and LiFeAs, no magnetic order.", "r²SCAN can give a metal moments that are too large, or that the real one lacks, and can choose the wrong order."], "caution": "The crystal's structure or ground state is in some doubt; see the notes after the results.", "structure": {"cell": {"a": 3.972, "c": 12.664}, "sites": [["Sr", "2a", 0, 0, 0], ["Fe", "4d", 0, 0.5, 0.25], ["As", "4e", 0, 0, 0.3611]], "relaxed_in": "r²SCAN", "starting_structure": "a measured one from the Crystallography Open Database"}, "values": {"band_gap_eV": 0.26, "gap_type": "indirect", "least_direct_gap_eV": 0.68}, "ground_state": {"method": "r²SCAN", "program": "dft", "energy_above_hull_meV_per_atom": 0, "band_gap_eV": 0.0, "magnetic_order": "antiferromagnetic"}, "notes_on_the_results": {"notes": ["The remaining notes are on the crystal's structure and ground state.", "In its magnetic order, a distortion strains the crystal by up to 2.1%, which is averaged out in the structure that is given."]}, "run_times": {"this_property": ["HSE06 single point with band energies, 3 runs (10 atoms, 90 k-points, spin-polarised): from 4.2 min (bands at 10 k-points) to 10 min (bands at 11 k-points) on 16 vCPUs, summing to 22 min.", "HSE06 single point (10 atoms, 90 k-points, spin-polarised): 3.5 min on 16 vCPUs (Intel Xeon).", "Together these used 6.7 vCPU-hours."]}}